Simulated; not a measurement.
{"property": "energy of a planar fault", "host": "Ru", "host_structure": "hcp", "fault": "I1 stacking fault on (0 0 0 1)", "condition": "−2% of biaxial strain", "series": ["The I1 stacking fault on (0 0 0 1) in hcp Ru, by biaxial strain"], "definition": "The energy is the excess over the perfect crystal, for each unit of the fault's area. The strain lies in the fault's plane, and the crystal is free along the normal.", "method": "r²SCAN, with plane waves and PAW, in a periodic cell of 11 atoms with no vacuum, and one fault in its 24 Å. The stacking defines the structure, so none was searched for. The atoms and the cell relaxed along the normal, keeping the threefold symmetry. The plane waves faded out smoothly about a cutoff of 450 eV, with Gaussian smearing of 0.2 eV, and energies are taken to zero width. It was relaxed on 23×23×3 (generalised) k-points, and its energy is on 42×42×6 (generalised). The DFT code's search for lower electronic states ran on each final structure, and included magnetic ones. PBEsol, RPBE and LDA repeated it as single points on r²SCAN's structures, at 360, 360 and 360 eV. The structures were scaled by 0.996 for PBEsol, 1.011 for RPBE and 0.990 for LDA, which brings the pure host to that functional's own volume. There is no spin–orbit coupling, and no vibration or temperature. Neighbours are listed out to 3.22 Å, or to 1.22 times the nearest one's distance if that is more.", "known_errors": "Against measured intrinsic faults in eight fcc metals, three of them from compilations, the median error was 7% (11 mJ/m²) in r²SCAN, 9% in PBEsol and 21% in RPBE. Other stackings weren't checked, nor any hcp metal but Co. Cells half as long again moved 14 faults' energies by 1.2 mJ/m² (0.5%) on average, and at most by 9 (2.5%). A metal's expansion is an estimate, corrected by the finer mesh's stress and a guessed stiffness, and can differ by 0.05 Å from its relaxed structure's. The effect of strain or of carriers hasn't been checked against measurements.", "fault_energy_mJ_per_m2": {"r2SCAN": 328, "PBEsol": 323, "RPBE": 289, "LDA": 334}, "agreement": "The methods agree on the sign. They span 45, or 14% of their mean size.", "at_the_fault_r2SCAN": {"energy_for_each_cell_of_the_plane_meV": 124.6, "area_of_that_cell_ang2": 6.08, "on_the_coarser_mesh_mJ_per_m2": 329, "expansion_along_the_normal_ang": 0.03, "layers_by_cubic_or_hexagonal_stacking": "hhhhhchhhhh", "nearest_inequivalent_atoms": [{"element": "Ru", "height_ang": -4.32, "stacking": "hexagonal", "neighbours_ang": "3 Ru at 2.623, 3 Ru at 2.644, 6 Ru at 2.650", "bader_charge_e": 0.01}, {"element": "Ru", "height_ang": -2.19, "stacking": "hexagonal", "neighbours_ang": "3 Ru at 2.623, 6 Ru at 2.650, 3 Ru at 2.672", "bader_charge_e": 0.0}, {"element": "Ru", "height_ang": 0.0, "stacking": "cubic", "neighbours_ang": "6 Ru at 2.650, 6 Ru at 2.672", "bader_charge_e": -0.01}]}, "perfect_crystal_r2SCAN": {"space_group": "P6_3/mmc (194)", "unstrained_cell_to_which_the_indices_refer": {"a_ang": 2.704, "b_ang": 2.704, "c_ang": 4.263, "alpha": 90.0, "beta": 90.0, "gamma": 120.0}, "bulk_modulus_at_fixed_shape_and_sites_GPa": 338, "stress_xx_yy_zz_GPa_tension_positive": [-15.9, -15.9, 0.0], "atoms": [{"element": "Ru", "neighbours_ang": "6 Ru at 2.642, 6 Ru at 2.650", "bader_charge_e": 0.0}]}, "structure_r2SCAN": {"space_group": "R-3m (166)", "cell_ang": [[2.65, 0.0, 0.0], [1.325, 2.295, 0.0], [-1.325, 0.765, 23.735]], "atoms_ang": ["Ru 0.000 0.000 -0.020", "Ru 1.325 0.765 2.133", "Ru 1.325 2.295 4.295", "Ru 1.325 0.765 6.451", "Ru 1.325 2.295 8.582", "Ru 1.325 0.765 10.772", "Ru 0.000 1.530 12.963", "Ru 1.325 0.765 15.093", "Ru 0.000 1.530 17.249", "Ru 1.325 0.765 19.412", "Ru 0.000 1.530 21.564"]}, "run_times": ["r²SCAN relaxation of the perfect crystal, in the DFT code (2 atoms): 19 s on 8 vCPUs (AMD EPYC).", "r²SCAN relaxation of a fault, with single points of it and of the perfect crystal, in the DFT code (11 atoms): 255 s on 16 vCPUs (AMD EPYC).", "PBEsol search for the perfect crystal's volume, in the DFT code (2 atoms): 7 s on 8 vCPUs (AMD EPYC).", "PBEsol single points on r²SCAN's structures, in the DFT code (11 atoms): 79 s on 16 vCPUs (AMD EPYC).", "RPBE search for the perfect crystal's volume, in the DFT code (2 atoms): 9 s on 8 vCPUs (AMD EPYC).", "RPBE single points on r²SCAN's structures, in the DFT code (11 atoms): 84 s on 16 vCPUs (AMD EPYC).", "LDA search for the perfect crystal's volume, in the DFT code (2 atoms): 7 s on 8 vCPUs (AMD EPYC).", "LDA single points on r²SCAN's structures, in the DFT code (11 atoms): 70 s on 16 vCPUs (AMD EPYC)."]}